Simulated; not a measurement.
{"formula": "Pb2Cd(BO3)2", "space_group": "C2/m", "property": "effective masses", "method": {"name": "r²SCAN without spin–orbit coupling or phonons, as the bare bands' conductivity masses, averaged over each edge's carriers at 300 K", "program": "The DFT code and BoltzTraP2 26.3.1", "known_error": "Without spin–orbit coupling, masses in compounds of Tl, Pb, Bi, Po or At can be far off, and in our tests on two lead chalcogenides were about four times the measured ones or more."}, "notes": ["A carrier's mass is the harmonic mean over directions.", "The distance to the next band is the least at one k-point, among the states within 0.1 eV of the edge.", "Spin–orbit coupling on its heavy atoms can change the masses markedly.", "Coordinates of k are in the reciprocal axes of the conventional cell.", "The remaining notes are on the crystal's structure and ground state.", "The gap in r²SCAN is typically 20 to 30% too narrow, by our tests.", "With spin–orbit coupling a gap in r²SCAN is usually too narrow, so it needn't be nearer the real one than the gap without."], "structure": {"cell": {"a": 9.339, "b": 5.378, "c": 6.434, "beta": 118.74}, "sites": [["Pb", "4i", 0.2073, 0, 0.6866], ["Cd", "2a", 0, 0, 0], ["B", "4i", 0.458, 0, 0.24], ["O", "4i", 0.2932, 0, 0.1501], ["O", "8j", 0.0483, 0.2812, 0.2841]], "relaxed_in": "r²SCAN", "starting_structure": "a calculated one from the Alexandria database"}, "values": {"electron_mass_mₑ": 0.54, "electron_masses_by_direction_mₑ": {"at 4° from the normal to the bc plane": 0.4, "at 4° from c": 0.61, "along b": 0.69}, "electron_density_of_states_mass_mₑ": 0.54, "effective_density_of_conduction_states_at_300_K_per_cm3": 1e+19, "conduction_bottom_at": "zone-boundary point k = (1, 0, 0)", "distance_to_the_next_conduction_band_eV": 1.34, "hole_mass_mₑ": 1.2, "hole_masses_by_direction_mₑ": {"along b": 0.7, "at 12° from a": 1.1, "at 12° from the normal to the ab plane": 3.9}, "hole_density_of_states_mass_mₑ": 3.5, "effective_density_of_valence_states_at_300_K_per_cm3": 1.6e+20, "valence_top_at": "zone-boundary point k = (1, 0, −0.5)", "distance_to_the_next_valence_band_eV": 0.13}, "ground_state": {"method": "r²SCAN", "program": "dft", "energy_above_hull_meV_per_atom": 44, "magnetic_order": "none"}, "run_times": {"this_property": ["r²SCAN single point with band energies (11 atoms, 60 k-points, bands at 114 k-points): 19 s on 4 vCPUs (Intel Xeon).", "r²SCAN single point with band energies, 4 runs (11 atoms, 60 k-points): from 10 s (bands at 320 k-points) to 17 s (bands at 300 k-points) on 16 vCPUs (Intel Xeon), summing to 58 s.", "BoltzTraP2, band interpolation and Boltzmann transport (11 atoms, 4 bands, 635 irreducible k-points): 8 s on 4 vCPUs (Intel Xeon).", "Together these used 17 vCPU-minutes."]}}